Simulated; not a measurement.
{"formula": "LaAgSeS", "space_group": "R-3m", "property": "Seebeck coefficient against doping and temperature", "of": {"carriers": "electrons"}, "method": {"name": "Boltzmann equation at a constant relaxation time, on r²SCAN's bands with spin–orbit coupling and without rVV10", "program": "The DFT code and BoltzTraP2 26.3.1", "known_error": "In our only tests with gaps over 1 eV in r²SCAN, on three oxides and TiCoSb, whose gaps reach 2.2 eV, it fell short of all 14 measured coefficients, typically by a third. Our checks add no k-points between the lines that a note describes, so a value can occasionally be off by several times what they show, above all where many bands cross near an edge, as in a supercell."}, "notes": ["Each mass is that of one parabolic band with as many electrons and the same conductivity or Seebeck coefficient.", "The values without an axis are for grains of all orientations side by side.", "While one sign of carrier conducts, the coefficient depends on how the relaxation time changes with energy, and not on its length. The second set of values has scattering in proportion to the density of states, which in doped crystals missed measurements by more, nearly always falling short, and sometimes had the wrong sign.", "Doping only moves the Fermi level in the static crystal's bands, which is crude at 10²¹ per cm³. Phonon drag and polarons are left out, and whether the crystal can be so doped or so heated isn't calculated.", "The remaining notes are on the crystal's structure and ground state.", "r²SCAN+rVV10 puts Cu's and Ag's filled d levels too high, so such a compound's gap is typically 0.6 to 1.1 eV too narrow, and can close."], "values": {"net_doping_per_cm3": [1e+18, 1e+19, 1e+20, 1e+21], "seebeck_coefficient_microvolt_per_K": {"300 K": [-419, -229, -87, -43], "600 K": [-537, -342, -173, -81], "900 K": [-622, -425, -244, -120]}, "seebeck_coefficient_with_scattering_by_density_of_states_microvolt_per_K": {"300 K": [-357, -168, -20, -32], "600 K": [-452, -256, -81, -40], "900 K": [-520, -323, -140, -46]}, "seebeck_coefficient_by_axis_microvolt_per_K": {"a": {"300 K": [-423, -233, -94, -41], "600 K": [-545, -350, -181, -79], "900 K": [-629, -432, -249, -117]}, "c": {"300 K": [-407, -215, -57, -58], "600 K": [-502, -306, -132, -95], "900 K": [-587, -390, -212, -135]}}, "conductivity_over_relaxation_time_1e18_per_ohm_m_s": {"300 K": [0.044, 0.42, 3.2, 17], "600 K": [0.032, 0.31, 2.6, 17], "900 K": [0.025, 0.25, 2.3, 17]}, "conductivity_over_relaxation_time_by_axis_1e18_per_ohm_m_s": {"a": {"300 K": [0.05, 0.49, 3.9, 23], "600 K": [0.038, 0.38, 3.3, 23], "900 K": [0.031, 0.31, 2.9, 22]}, "c": {"300 K": [0.031, 0.29, 1.8, 5.7], "600 K": [0.019, 0.18, 1.3, 6.0], "900 K": [0.012, 0.12, 1.0, 6.3]}}, "fermi_level_above_the_conduction_band_bottom_eV": {"300 K": [-0.06, 0.0, 0.11, 0.32], "600 K": [-0.19, -0.07, 0.07, 0.31], "900 K": [-0.36, -0.18, 0.02, 0.29]}, "conductivity_mass_in_electron_masses": {"300 K": [0.64, 0.67, 0.88, 1.6], "600 K": [0.89, 0.9, 1.1, 1.6], "900 K": [1.1, 1.1, 1.3, 1.7]}, "seebeck_mass_in_electron_masses": {"300 K": [0.56, 0.57, 0.66, 1.4], "600 K": [0.7, 0.71, 0.81, 1.4], "900 K": [0.9, 0.91, 1.0, 1.5]}, "highest_power_factor_over_relaxation_time_1e10_W_per_m_K2_s": {"300 K": 3.2, "600 K": 11, "900 K": 24}, "doping_at_that_power_factor_per_cm3": {"300 K": 8e+20, "600 K": 1e+21, "900 K": 1e+21}, "seebeck_coefficient_at_that_power_factor_microvolt_per_K": {"300 K": -47, "600 K": -81, "900 K": -120}, "with_a_coefficient_of_at_least_100_microvolt_per_K": {"highest_power_factor_over_relaxation_time_1e10_W_per_m_K2_s": {"300 K": 2.7, "600 K": 10}, "doping_at_that_power_factor_per_cm3": {"300 K": 3e+19, "600 K": 5e+20}, "seebeck_coefficient_at_that_power_factor_microvolt_per_K": {"300 K": -142, "600 K": -101}}, "gap_of_these_bands_eV": 2.07}, "structure": {"cell": {"a": 4.573, "c": 33.375}, "sites": [["Ag", "6c", 0, 0, 0.1937], ["La", "6c", 0, 0, 0.3908], ["Se", "6c", 0, 0, 0.1124], ["S", "6c", 0, 0, 0.3025]], "relaxed_in": "r²SCAN+rVV10", "starting_structure": "a calculated one from the Alexandria database"}, "ground_state": {"method": "r²SCAN+rVV10", "program": "dft", "energy_above_hull_meV_per_atom": 41, "magnetic_order": "none"}, "notes_on_the_results": {"notes": ["The bands have a gap of 2.07 eV, against a gap of 2.10 eV without spin–orbit coupling. r²SCAN puts empty f bands too low and filled ones too high, so these results would be unreliable if the narrow f bands of La lay near a band edge, which this calculation doesn't tell.", "Within 0.3 eV of their bottom, the conduction bands have minima at Γ (one valley).", "The sums count the calculated bands' states within 1.2 eV of the band edges, with BoltzTraP2's limit on the Fermi function's argument (fd._FD_XMAX) set to 60. For the second set, our script finds the mean squared velocity at each energy in bins of 0.005 meV, on up to eight randomly shifted k-meshes.", "BoltzTraP2 interpolated the bands from 504 k-points that symmetry leaves distinct, and misses further points near the edges by about 1 meV. The crystal's lattice planes lie up to 11.1 Å apart, so each k-point near a band edge was put on a line of 16 across the zone, at right angles to those planes. As a check, the sums were repeated with lines of half as many, and with a Fourier series that is smoother from one line to the next, each time with other random shifts. That changes the given tables of Seebeck coefficients and conductivities by 1% or less, with a coefficient's size taken as at least 86 μV/K and at most 500.", "The highest power factor is sought among the dopings of 10¹⁷ to 10²¹ per cm³ that give the coefficient the carriers' own sign, and leave the Fermi level within 0.5 eV of the gap. At 600 and 900 K it is still rising at one of those limits. At 300 and 600 K its coefficient is under 100 μV/K in size, so the carriers' own conduction of heat would leave a poor thermoelectric."]}, "run_times": {"this_property": ["r²SCAN single point, 2 runs (8 atoms): 6 s (50 k-points) and 11 s (242 k-points) on 4 vCPUs (AMD EPYC).", "r²SCAN single point with band energies, 2 runs (8 atoms, 50 k-points): 8 s (bands at 20 k-points) and 32 s (bands at 57 k-points) on 4 vCPUs (AMD EPYC).", "r²SCAN+SOC single point with band energies, 2 runs (8 atoms, 50 k-points): 10 s (bands at 84 k-points) and 23 s (bands at 32 k-points) on 16 vCPUs.", "r²SCAN+SOC single point with band energies (8 atoms, 50 k-points, bands at 3 k-points): 23 s on 4 vCPUs (Intel Xeon).", "r²SCAN+SOC single point with band energies, 2 runs (8 atoms, 50 k-points): 1.7 min (bands at 207 k-points) and 4.9 min (bands at 208 k-points) on 4 vCPUs (Intel Xeon).", "BoltzTraP2, band interpolation and Boltzmann transport, 3 runs (8 atoms, 11 bands): from 11 s (256 irreducible k-points) to 16 s (504 irreducible k-points) on 4 vCPUs (AMD EPYC), summing to 43 s.", "BoltzTraP2, band interpolation and search for valleys (8 atoms, 11 bands, 95 irreducible k-points): 3 s on 4 vCPUs (Intel Xeon).", "Together these used 44 vCPU-minutes."]}}